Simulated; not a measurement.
{"formula": "BaNd2CuO5", "space_group": "P4/mbm", "property": "phonon spectrum", "method": {"name": "harmonic phonons by finite displacements in r²SCAN", "program": "Our DFT code for the forces and phonopy 4.13 for the interpolation, with our own scripts for the force constants and sums", "known_error": "In our tests of r²SCAN on magnetic insulators, mostly with a U, the highest optical frequency at Γ, without any longitudinal shift, was typically 1% from the measured one and at worst 35% (17 crystals), and the entropy, which lacks the spins' part, up to 22% too low (4)."}, "notes": ["The force constants are from frozen waves at 6 distinct wavevectors, on a superlattice that is at least 11 Å across.", "The LO–TO splitting is from Born charges and ε∞ found by perturbation theory in our DFT code with PBEsol+U, on the crystal as relaxed in PBEsol+U, with a U of 7 eV on Cu, so the longitudinal modes and the highest frequency are less sure than the rest.", "The sums over the modes are given whether or not the crystal survives to each temperature, and leave out anharmonicity, thermal expansion and the spins' part.", "The sums also lack the part of the 4f electrons that are held in the core.", "An instability between the calculated wavevectors could be missed, as could a weak one to a uniform strain.", "The Debye temperature is that of a Debye spectrum with the same mean frequency, and can lie far from the usual one, which rests on the sound waves.", "The dispersion's lines are in the reciprocal axes of the conventional cell, and run from Γ up to the wave that doubles the primitive cell. A point with * is interpolated, which is least sure for the lowest branches, and can make a real mode imaginary. At ζ = 0 the longitudinal modes have their shift for that direction.", "Our tests of these vibrations against measurement had no crystal with a partly filled 4f shell in the core.", "The remaining notes are on the crystal's structure and ground state.", "Nd is calculated as trivalent, with its 4f electrons held in the core, so their moment and levels are left out. Its PAW file is pslibrary's, regenerated with an added f projector that was set by agreement with VASP.", "r²SCAN can choose the wrong magnetic order, or give one to a crystal that really has none."], "caution": "The crystal's structure or ground state is in some doubt; see the notes after the results.", "structure": {"cell": {"a": 6.72, "c": 5.824}, "sites": [["Ba", "2a", 0, 0, 0], ["Nd", "4h", 0.1723, 0.6723, 0.5], ["Cu", "2d", 0, 0.5, 0], ["O", "2b", 0, 0, 0.5], ["O", "8k", 0.3612, 0.8612, 0.2413]], "relaxed_in": "r²SCAN", "starting_structure": "a measured one from the Crystallography Open Database"}, "values": {"has_imaginary_modes": false, "highest_frequency_cm-1": 650, "optical_frequencies_at_gamma_cm-1": [87, 87, 92, 93, 93, 96, 104, 111, 118, 120, 120, 148, 148, 160, 169, 169, 177, 177, 178, 182, 194, 202, 202, 222, 236, 236, 248, 248, 254, 254, 271, 308, 332, 333, 333, 333, 341, 346, 346, 411, 417, 428, 428, 436, 436, 539, 552, 589, 589, 634, 649], "frequencies_at_zone_boundary_cm-1": {"X": [63, 63, 68, 68, 92, 92, 106, 106, 110, 110, 118, 118, 134, 134, 142, 142, 159, 159, 162, 162, 180, 180, 185, 185, 214, 214, 221, 221, 228, 228, 232, 232, 297, 297, 310, 310, 335, 335, 364, 364, 375, 375, 420, 420, 437, 437, 440, 440, 545, 545, 606, 606, 643, 643], "Z": [65, 65, 67, 67, 80, 83, 83, 96, 112, 121, 123, 123, 139, 149, 158, 158, 163, 169, 175, 175, 187, 187, 191, 200, 201, 201, 220, 235, 245, 245, 245, 259, 280, 280, 299, 325, 325, 329, 329, 371, 377, 384, 390, 409, 409, 436, 522, 522, 534, 534, 593, 610, 633, 639], "M": [72, 72, 78, 78, 100, 100, 104, 104, 105, 105, 122, 122, 122, 122, 149, 149, 167, 167, 170, 170, 176, 176, 189, 189, 194, 194, 200, 200, 215, 215, 231, 231, 304, 304, 312, 312, 338, 338, 365, 365, 376, 376, 400, 400, 438, 438, 468, 468, 546, 546, 584, 584, 650, 650], "R": [75, 75, 79, 79, 87, 87, 98, 98, 120, 120, 128, 128, 131, 131, 145, 145, 158, 158, 184, 184, 195, 195, 198, 198, 203, 203, 229, 229, 238, 238, 261, 261, 263, 263, 322, 322, 350, 350, 360, 360, 386, 386, 396, 396, 399, 399, 523, 523, 541, 541, 603, 603, 620, 620], "A": [78, 78, 84, 84, 86, 86, 98, 98, 114, 114, 120, 120, 149, 149, 165, 165, 171, 171, 176, 176, 183, 183, 184, 184, 212, 212, 223, 223, 234, 234, 236, 236, 302, 302, 320, 320, 357, 357, 365, 365, 367, 367, 383, 383, 422, 422, 513, 513, 523, 523, 614, 614, 617, 617]}, "dispersion_cm-1": {"(ζ, 0, 0)": {"ζ = 0": [0, 0, 0, 87, 87, 92, 93, 96, 96, 104, 111, 118, 120, 120, 148, 160, 161, 169, 172, 177, 177, 178, 182, 194, 202, 217, 222, 236, 236, 248, 254, 254, 271, 302, 308, 332, 333, 333, 341, 346, 346, 411, 417, 424, 428, 436, 436, 443, 539, 552, 589, 621, 634, 650], "ζ = 1/4*": [34, 40, 64, 82, 83, 91, 95, 97, 105, 111, 113, 117, 119, 134, 143, 149, 159, 161, 172, 173, 177, 184, 190, 191, 201, 212, 218, 233, 234, 236, 239, 246, 289, 298, 301, 327, 333, 339, 349, 354, 359, 399, 416, 423, 431, 438, 438, 443, 540, 550, 594, 616, 637, 648], "ζ = 1/2": [63, 63, 68, 68, 92, 92, 106, 106, 110, 110, 118, 118, 134, 134, 142, 142, 159, 159, 162, 162, 180, 180, 185, 185, 214, 214, 221, 221, 228, 228, 232, 232, 297, 297, 310, 310, 335, 335, 364, 364, 375, 375, 420, 420, 437, 437, 440, 440, 545, 545, 606, 606, 643, 643]}, "(ζ, ζ, 0)": {"ζ = 0": [0, 0, 0, 87, 87, 92, 93, 96, 96, 104, 111, 118, 120, 120, 148, 160, 161, 169, 172, 177, 177, 178, 182, 194, 202, 217, 222, 236, 236, 248, 254, 254, 271, 302, 308, 332, 333, 333, 341, 346, 346, 411, 417, 424, 428, 436, 436, 443, 539, 552, 589, 621, 634, 650], "ζ = 1/4*": [47, 49, 80, 81, 83, 91, 94, 105, 112, 114, 116, 118, 120, 130, 144, 149, 155, 161, 171, 171, 176, 188, 193, 199, 201, 202, 204, 214, 227, 227, 231, 245, 294, 300, 309, 321, 333, 339, 354, 360, 368, 393, 404, 410, 438, 440, 445, 458, 542, 549, 587, 609, 642, 649], "ζ = 1/2": [72, 72, 78, 78, 100, 100, 104, 104, 105, 105, 122, 122, 122, 122, 149, 149, 167, 167, 170, 170, 176, 176, 189, 189, 194, 194, 200, 200, 215, 215, 231, 231, 304, 304, 312, 312, 338, 338, 365, 365, 376, 376, 400, 400, 438, 438, 468, 468, 546, 546, 584, 584, 650, 650]}, "(0, 0, ζ)": {"ζ = 0": [0, 0, 0, 87, 87, 92, 93, 93, 96, 111, 118, 120, 120, 129, 148, 148, 161, 169, 169, 177, 177, 178, 182, 194, 202, 202, 227, 236, 236, 248, 248, 254, 254, 302, 308, 333, 333, 333, 341, 346, 346, 406, 411, 417, 428, 428, 436, 436, 539, 589, 589, 628, 634, 650], "ζ = 1/4*": [38, 38, 80, 80, 82, 86, 90, 90, 96, 119, 122, 122, 129, 130, 154, 154, 162, 168, 168, 176, 189, 191, 191, 195, 204, 204, 230, 231, 231, 235, 237, 273, 273, 277, 298, 328, 328, 339, 339, 353, 365, 388, 406, 413, 413, 427, 475, 475, 559, 572, 572, 630, 637, 637], "ζ = 1/2": [65, 65, 67, 67, 80, 83, 83, 96, 112, 121, 123, 123, 139, 149, 158, 158, 163, 169, 175, 175, 187, 187, 191, 200, 201, 201, 220, 235, 245, 245, 245, 259, 280, 280, 299, 325, 325, 329, 329, 371, 377, 384, 390, 409, 409, 436, 522, 522, 534, 534, 593, 610, 633, 639]}}, "density_of_states": {"bin_width_cm-1": 40, "percent_of_modes": [0, 6, 13, 12, 12, 12, 5, 3, 8, 8, 5, 2, 1, 3, 4, 4, 1]}, "mean_frequency_cm-1": 268, "mean_frequency_by_element_cm-1": {"Ba": 95, "Nd": 149, "Cu": 232, "O": 357}, "debye_temperature_of_the_mean_frequency_K": 514, "widest_gap_cm-1": 0, "zero_point_energy_meV_per_atom": 49.8, "vibrational_free_energy_meV_per_atom": {"50 K": 50, "100 K": 47, "200 K": 34, "298 K": 12, "600 K": -95, "1000 K": -294}, "vibrational_entropy_J_per_K_mol_atoms": {"50 K": 2.0, "100 K": 7.3, "200 K": 17.5, "298 K": 25.4, "600 K": 41.3, "1000 K": 53.7}, "isochoric_heat_capacity_J_per_K_mol_atoms": {"50 K": 4.6, "100 K": 11.1, "200 K": 18.2, "298 K": 21.2, "600 K": 23.8, "1000 K": 24.5}, "isochoric_specific_heat_at_298_K_J_per_g_K": 0.335, "mean_on_site_force_constant_N_per_m": {"Ba": 85, "Nd": 224, "Cu": 250, "O": 141}, "rms_displacement_along_one_axis_at_298_K_Å": {"Ba": 0.087, "Nd": 0.064, "Cu": 0.066, "O": 0.09}, "rms_displacement_along_one_axis_at_0_K_Å": {"Ba": 0.038, "Nd": 0.031, "Cu": 0.037, "O": 0.06}, "rms_displacement_by_axis_at_298_K_Å": {"Ba": {"c": 0.085, "perpendicular to c": 0.088}, "Nd": {"c": 0.068, "perpendicular to c": 0.061}, "Cu": {"c": 0.057, "perpendicular to c": 0.07}, "O": {"c": 0.085, "perpendicular to c": 0.092}}}, "ground_state": {"method": "r²SCAN", "program": "our DFT code", "energy_above_hull_meV_per_atom": 0, "magnetic_order_without_4f_moments": "ferromagnetic", "kind_of_order_is_decided_in_this_method": false}, "notes_on_the_results": {"notes": ["The optical frequencies at Γ are without the shift of the longitudinal modes, which takes none above the highest.", "The zone's boundary is listed only where a wave doubles the cell. The softest mode there has 43% of its kinetic energy on Nd and 42% on Ba, and moves the atoms mostly along c. Ba moves furthest.", "The spectrum has no gap wider than 6 cm⁻¹.", "The forces are those of its calculated ferromagnetic order at 0 K.", "The remaining notes are on the crystal's structure and ground state.", "The magnetic order is undecided, since the lowest states are too close to rank with confidence.", "The gap depends on the order: in r²SCAN and on the same k-points, another state, with opposed spins and no net moment, has a gap that is 0.13 eV wider.", "Without a U, the gap in r²SCAN of a compound with moments on an open d shell can be several times too narrow."]}, "run_times": {"this_property": ["Our DFT code, r²SCAN single point (18 atoms, 128 k-points, spin-polarised): 43 s on 4 vCPUs (AMD EPYC).", "Our DFT code, r²SCAN single point, 42 runs (spin-polarised): from 34 s (18 atoms, 128 k-points) to 4.4 min (36 atoms, 64 k-points) on 16 vCPUs, summing to 65 min.", "Our DFT code, PBEsol+U single point, 5 runs (18 atoms, spin-polarised): from 6 s (24 k-points, light settings) to 24 s (144 k-points) on 4 vCPUs (AMD EPYC), summing to 57 s.", "Our DFT code, PBEsol+U search for the lowest filling of the orbitals, 2 runs (18 atoms, 3×3×3 k-mesh, spin-polarised, light settings): 5 to 7 s each on 4 vCPUs (AMD EPYC).", "Our DFT code, PBEsol+U relaxation (18 atoms, 36 k-points, spin-polarised, 7 steps): 60 s on 4 vCPUs (AMD EPYC).", "Our DFT code, PBEsol+U single point with band energies, 3 runs (18 atoms, 144 k-points, spin-polarised): from 9 s (bands at 22 k-points) to 23 s (bands at 40 k-points) on 16 vCPUs, summing to 45 s.", "Our DFT code, PBEsol+U DFPT permittivity and Born charges with their ground state (18 atoms, 54 k-points, 360-point k-mesh for the field's response in a reduced basis, spin-polarised): 5.0 min on 16 vCPUs (AMD EPYC).", "phonopy, phonon spectrum and thermal properties from given force constants (18 atoms): 2 s on 4 vCPUs (AMD EPYC).", "phonopy, phonon density of states from given force constants (18 atoms): 2 s on 4 vCPUs (AMD EPYC).", "phonopy, phonon dispersion from given force constants (18 atoms): 2 s on 4 vCPUs (AMD EPYC).", "Together these used 19 vCPU-hours."]}}